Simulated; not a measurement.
{"material": "I4₁/amd Sn(100) on Pm-3m ScPt(110)", "family": "joints between two conductors", "design": {"substrate": "ScPt", "film": "Sn", "fit": 1}, "method": "One abrupt interface between two stoichiometric slabs in vacuum, at 0 K, with the film strained to the substrate. Indices are on the axes of each space group's standard setting. Each crystal was relaxed beforehand in r²SCAN+rVV10 in VASP. The learned potential PET-MAD ranked its faces and endings, and with D3 chose the arrangement, and but for magnetic metals and some other magnets set the film's thinning and inner displacements and each slab's far face, which DFT holds as they are. r²SCAN+rVV10 in our DFT code (PAW, 480 eV, dipole correction) relaxed up to 6 Å on each side of the interface, and the same atoms of each slab alone, for up to three pairs of endings. The values are those of the pair with the highest work of separation less the cost of its two cuts, which is the potential's less what the bare slabs gain in DFT.", "check_against_measurements": {"summary": "The works were compared with published values for 30 pairs. The 6 pairs of solid elements, whose values rest on estimated surface energies, were 0.27 J/m² off (root mean square), but the 24 of a metal on a carbide, nitride or boride, mostly measured as liquid drops and then raised by 28% (the median by which the solid metals' calculated surface energies exceed their liquids' measured surface tensions), were 1.3 J/m² too high on average, and their differences hardly beat predicting none (1.15 against 1.26 J/m²). The work functions of 41 faces, nearly all of elements, were 0.31 eV off, and 0.11 eV too low on average. Works between other compounds, and the distance, are unchecked. About a fifth of the library was added after this comparison: most of its magnets, ordered alloys and semimetals, every crystal of over 24 atoms, and those with Pr, Nd or a noble gas.", "properties": {"work of separation": {"bar": "missed, with an error in a change of 1.18 J/m², against a bar of 0.45 and 1.44 for predicting no change", "least_change_taken_as_resolved": "1.45 J/m²"}, "contact potential": {"bar": "missed, with an error in a change of 0.41 eV, against a bar of 0.30 and 0.82 for predicting no change", "least_change_taken_as_resolved": "0.45 eV"}}}, "warnings": ["Nothing tests how far the two crystals would react in time, or whether this interface could be grown. Other faces, endings or oxygen contents can give very different values."], "caution": "Some of these results are doubtful; see the notes after them.", "substrate": {"formula": "ScPt", "space_group": "Pm-3m", "lattice_lengths_A": [3.282, 3.282, 3.282], "face": "(110)", "cells_in_the_ending": 1, "outer_planes_before_relaxing": "ScPt, ScPt at 2.3 Å", "on_the_relaxed_bare_face": "each element's outermost atom lies at a depth of 0.0 Å for Sc and 0.3 Å for Pt", "bare_work_function_eV": 3.71}, "film": {"formula": "Sn", "space_group": "I4_1/amd", "lattice_lengths_A": [5.836, 5.836, 3.185], "face": "(100)", "cells_in_the_ending": 1, "outer_planes_before_relaxing": "Sn₂, Sn₂ at 2.9 Å", "note": "The lattice lengths are the unstrained crystal's, and the bare levels the strained film's.", "bare_work_function_eV": 4.17}, "fit": "5 cells of Sn(100) on 6 of ScPt(110), with [010] along [1-11], in 91.4 Å² and 100 atoms; the film is strained by +1.0% and −2.6% in the plane and +0.9% along its normal", "values": {"work_of_separation_J_per_m2": 1.81, "shortest_distance_across_A": 2.69, "contact_potential_eV": 0.47}, "standard_errors": {}, "definitions": {"work_of_separation_J_per_m2": "The energy to part the interface into two relaxed slabs, with the film still strained.", "shortest_distance_across_A": "The shortest distance between an atom of the substrate and one of the film.", "contact_potential_eV": "The film's work function less the substrate's, on the bare faces that join."}, "search": ["the learned potential PET-MAD, with D3's dispersion, relaxed 32 placings, and has a work of separation of 1.94 J/m² for this one", "ScPt ends, before relaxing and in one cell of its face, in ScPt, ScPt at 2.3 Å", "Sn ends, before relaxing and in one cell of its face, in Sn₂, Sn₂ at 2.9 Å"], "other_endings": [], "bonding": "shortest distance across 2.69 Å (Sn–Pt, the film's atom first); contacts within 1.17 times their covalent radii and 0.7 Å of both atoms' shortest: Sn–Pt 9.8 per nm² at 2.69–3.18 Å, Sn–Sc 14.2 per nm² at 2.90–3.58 Å", "structure": {"cell_A": [[3.282, 4.642, 0.0], [-13.128, 9.283, 0.0], [0.0, 0.0, 34.56]], "symbols": "Sc Pt Sc Pt Sc Pt Sc Pt Sc Pt Sc Pt Sc Pt Sc Pt Sc Pt Sc Pt Sc Pt Sc Pt Sc Pt Sc Pt Sc Pt Sc Pt Sc Pt Sc Pt Sc Pt Sc Pt Sc Pt Sc Pt Sc Pt Sc Pt Sc Pt Sc Pt Sc Pt Sc Pt Sc Pt Sc Pt Sn Sn Sn Sn Sn Sn Sn Sn Sn Sn Sn Sn Sn Sn Sn Sn Sn Sn Sn Sn Sn Sn Sn Sn Sn Sn Sn Sn Sn Sn Sn Sn Sn Sn Sn Sn Sn Sn Sn Sn", "substrate_atoms": 60, "positions_from_the_learned_potential_A": [[-9.84, 9.27, 6.93], [-8.2, 11.59, 7.19], [-9.85, 11.59, 9.28], [-8.21, 9.27, 9.24], [-9.85, 9.28, 11.57], [-8.21, 11.6, 11.57], [-9.84, 11.59, 13.89], [-8.21, 9.23, 13.88], [-9.72, 9.28, 16.27], [-8.11, 11.56, 16.02], [-3.28, 9.27, 6.93], [-4.92, 6.95, 7.19], [-6.56, 6.95, 9.28], [-4.93, 4.63, 9.24], [-6.56, 4.64, 11.57], [-4.92, 6.96, 11.57], [-6.53, 6.94, 13.79], [-4.94, 4.56, 13.9], [-3.29, 9.25, 16.21], [-4.93, 6.92, 15.97], [-6.56, 9.27, 6.93], [-8.2, 6.95, 7.19], [-6.56, 11.59, 9.28], [-4.93, 9.27, 9.24], [-6.56, 9.28, 11.57], [-8.21, 6.96, 11.57], [-6.6, 11.59, 13.81], [-4.92, 9.29, 13.89], [-6.5, 9.2, 16.2], [-8.18, 6.91, 15.84], [-3.28, 4.63, 6.93], [-1.64, 6.95, 7.19], [-3.28, 6.95, 9.28], [-1.64, 4.63, 9.24], [-3.28, 4.64, 11.57], [-1.64, 6.96, 11.57], [-3.32, 6.93, 13.8], [-1.63, 4.62, 13.89], [-3.35, 4.64, 16.19], [-1.68, 6.94, 15.87], [-9.84, 13.92, 6.93], [-11.49, 11.59, 7.19], [-0.0, 2.31, 9.28], [-11.49, 9.27, 9.24], [0.0, 0.0, 11.57], [1.64, 2.32, 11.57], [-0.0, 2.28, 13.88], [-11.48, 9.26, 14.05], [-9.83, 13.86, 16.32], [-11.49, 11.57, 16.04], [0.0, 4.63, 6.93], [-1.64, 2.31, 7.19], [-0.0, 6.95, 9.28], [1.64, 4.63, 9.24], [-0.0, 4.64, 11.57], [-1.64, 2.32, 11.57], [0.04, 6.92, 13.83], [1.64, 4.6, 14.05], [-0.11, 4.61, 16.27], [-1.69, 2.3, 16.04], [-7.55, 10.43, 27.63], [-7.64, 7.02, 27.62], [-7.94, 7.23, 24.66], [-7.26, 10.23, 24.66], [-7.65, 10.43, 21.7], [-7.63, 6.99, 21.61], [-8.03, 7.22, 18.5], [-7.45, 10.31, 18.74], [-10.17, 12.29, 27.63], [-10.27, 8.88, 27.62], [-10.56, 9.08, 24.66], [-9.89, 12.09, 24.66], [-10.23, 12.31, 21.68], [-10.24, 8.79, 21.75], [-10.85, 8.89, 18.94], [-10.04, 11.82, 18.56], [0.33, 4.86, 27.63], [0.23, 1.45, 27.62], [-0.06, 1.66, 24.66], [0.62, 4.66, 24.66], [0.25, 4.98, 21.79], [0.25, 1.44, 21.68], [0.07, 1.93, 18.56], [0.89, 4.83, 19.01], [-2.3, 6.72, 27.63], [-2.39, 3.31, 27.62], [-2.69, 3.51, 24.66], [-2.01, 6.52, 24.66], [-2.33, 6.79, 21.62], [-2.33, 3.33, 21.7], [-2.52, 3.42, 18.73], [-1.93, 6.52, 18.52], [-4.92, 8.58, 27.63], [-5.02, 5.16, 27.62], [-5.31, 5.37, 24.66], [-4.64, 8.37, 24.66], [-5.0, 8.62, 21.66], [-4.96, 5.15, 21.66], [-5.15, 5.41, 18.71], [-4.75, 8.36, 18.69]], "relaxed_positions_A": [[-9.84, 9.27, 6.93], [-8.2, 11.59, 7.19], [-9.85, 11.59, 9.28], [-8.21, 9.27, 9.24], [-9.85, 9.28, 11.57], [-8.21, 11.6, 11.57], [-9.83, 11.61, 13.9], [-8.19, 9.24, 13.87], [-9.72, 9.31, 16.25], [-8.13, 11.6, 16.05], [-3.28, 9.27, 6.93], [-4.92, 6.95, 7.19], [-6.56, 6.95, 9.28], [-4.93, 4.63, 9.24], [-6.56, 4.64, 11.57], [-4.92, 6.96, 11.57], [-6.52, 6.95, 13.82], [-4.95, 4.54, 13.92], [-3.29, 9.25, 16.23], [-4.93, 6.93, 16.01], [-6.56, 9.27, 6.93], [-8.2, 6.95, 7.19], [-6.56, 11.59, 9.28], [-4.93, 9.27, 9.24], [-6.56, 9.28, 11.57], [-8.21, 6.96, 11.57], [-6.59, 11.61, 13.84], [-4.91, 9.34, 13.89], [-6.49, 9.26, 16.21], [-8.15, 6.96, 15.9], [-3.28, 4.63, 6.93], [-1.64, 6.95, 7.19], [-3.28, 6.95, 9.28], [-1.64, 4.63, 9.24], [-3.28, 4.64, 11.57], [-1.64, 6.96, 11.57], [-3.33, 6.93, 13.83], [-1.65, 4.64, 13.86], [-3.36, 4.6, 16.22], [-1.7, 6.9, 15.91], [-9.84, 13.92, 6.93], [-11.49, 11.59, 7.19], [-0.0, 2.31, 9.28], [-11.49, 9.27, 9.24], [0.0, 0.0, 11.57], [1.64, 2.32, 11.57], [-0.0, 2.28, 13.9], [-11.46, 9.3, 14.02], [-9.82, 13.88, 16.3], [-11.48, 11.59, 16.06], [0.0, 4.63, 6.93], [-1.64, 2.31, 7.19], [-0.0, 6.95, 9.28], [1.64, 4.63, 9.24], [0.0, 4.64, 11.57], [-1.64, 2.32, 11.57], [0.03, 6.93, 13.85], [1.62, 4.59, 14.03], [-0.11, 4.59, 16.25], [-1.67, 2.28, 16.06], [-7.56, 10.44, 27.67], [-7.66, 7.02, 27.66], [-7.95, 7.23, 24.7], [-7.28, 10.24, 24.7], [-7.59, 10.38, 21.73], [-7.7, 7.04, 21.67], [-7.98, 7.13, 18.57], [-7.52, 10.29, 18.79], [-10.19, 12.29, 27.67], [-10.29, 8.88, 27.66], [-10.58, 9.09, 24.7], [-9.9, 12.09, 24.7], [-10.19, 12.27, 21.71], [-10.34, 8.86, 21.77], [-10.76, 8.83, 18.93], [-10.11, 11.93, 18.66], [0.31, 4.87, 27.67], [0.22, 1.45, 27.66], [-0.08, 1.66, 24.7], [0.6, 4.67, 24.7], [0.33, 4.91, 21.81], [0.2, 1.48, 21.71], [0.08, 1.82, 18.67], [0.74, 4.88, 19.01], [-2.31, 6.72, 27.67], [-2.41, 3.31, 27.66], [-2.7, 3.52, 24.7], [-2.03, 6.52, 24.7], [-2.27, 6.73, 21.67], [-2.39, 3.38, 21.73], [-2.47, 3.46, 18.79], [-1.98, 6.63, 18.59], [-4.94, 8.58, 27.67], [-5.04, 5.17, 27.66], [-5.33, 5.37, 24.7], [-4.65, 8.38, 24.7], [-4.93, 8.59, 21.68], [-5.04, 5.18, 21.68], [-5.15, 5.41, 18.76], [-4.78, 8.38, 18.74]], "largest_force_eV_per_A": 0.031}, "notes_on_the_results": {"warnings": ["In the joined cell, through much of the slab of Sn, some distances between neighbours have changed by about 0.4 Å beyond any strain, so it may no longer have the structure that is named."]}, "run_times": ["structure search with the learned potential PET-MAD and D3 (100 atoms): 181 s on 16 vCPUs (AMD EPYC).", "r²SCAN+rVV10 relaxation of a slab in our DFT code, 3 runs (40 to 100 atoms): 55 to 311 s each on 16 vCPUs (AMD EPYC, Intel Xeon).", "r²SCAN+rVV10 single point of a slab in our DFT code, 3 runs (40 to 100 atoms): 27 to 250 s each on 16 vCPUs (AMD EPYC, Intel Xeon)."]}